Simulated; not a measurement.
{"material": "amorphous SiO₂/largely crystalline HfO₂ with an oxide layer of 50% P and 50% Yb, at 3.6×10¹⁴ cations/cm²", "family": "thinner and thicker dipole layers between amorphous silica and largely crystalline hafnia", "design": {"dopant": "P", "codopant": "Yb", "share": 50, "cations": 4}, "added_cations_1e14_per_cm2": {"P": 1.81, "Yb": 1.81}, "method": "Learned potentials made this structure. NEP89 quenched the two films, and PET-MAD relaxed them, and then, with every mass set to 25 u, melted the middle of the stack at 5000 K, held it at 3200 K for 4.5 ps, cooled it to 1400 K in 9 ps and then to 100 K, and relaxed it. r²SCAN in VASP at 420 eV (PAW, Γ point, dipole correction) then relaxed it for up to 12 steps, towards 0.12 eV/Å. Atoms tagged 0 stayed where the potentials put them, and those tagged 2 moved as one body. A threshold shift is the vacuum step of a blank, which is the same stack with a layer of HfO₂, less this stack's. The learned potential is poor for open 4f shells, so it melted Lu in place of Yb, and only the DFT relaxation tells the two apart. There Yb is trivalent, with its 4f electrons held in the core, so their levels are left out of the gap. In trials with P alone, at eight cations a cell, no chain of bonds joined the silica to the hafnia in 3 of 16 cells. The shift of such a cell is that of two separate faces with the oxide between them, and not of a bonded gate stack. Our DFT code has no PAW file of Eu, Gd or Yb with 4f in the core, so VASP calculated these cells. The undoped ones are our DFT code's. The blank's layer has as many cations as this one. What HSE06 adds to the blank is taken from a blank with eight. No cell was tested for whether bonds still join the silica to the hafnia.", "check_against_measurements": "At this dose the method failed its check. With La, Al and Y, mean shifts from the blank were 0.165 V off, where predicting no shift gives 0.166, though the three came out in the measured order. From the stack with no layer, which wasn't the check's zero, they were 0.05 V off. The measured values were interpolated or scaled from other doses, and the other elements and quantities are unchecked at this one. No measured shift was compared for P. No measured shift was compared for Yb.", "limits": "There is no silicon channel, gate metal or fixed charge, and the layer was put at the interface by hand. The potentials have no explicit long-range electrostatics. PET-MAD's energies favour large dipoles more than r²SCAN's do, so it probably exaggerates differences between layers. The slab's free faces can set its gap. The melt's height is fixed by an assumed volume for each oxide, which the added thickness mostly repeats.", "note": "This is one small glass. Its step scatters from glass to glass by 0.6 to 1.2 V, depending on the layer, so only the mean of many is a prediction. A state's shares are of its weight inside VASP's PAW spheres, and another division would give other shares.", "zero_of_the_shifts": "The blank only adds HfO₂ to HfO₂, which should shift nothing, yet its vacuum step lies 0.21 ± 0.05 V from that of the stack with no layer, for an unknown cause. So the zero of these shifts is unsure by about that much, and those from the blank were mostly more negative than the measured ones. This layer's mean shift is negative from the blank and positive from the stack with no layer, so the calculation doesn't show which way it moves a threshold.", "threshold_shift_of_all_cells_V": {"mean": -0.205, "standard_error": 0.078, "cells": 126, "mean_from_the_stack_with_no_layer": 0.014}, "r2SCAN": {"vacuum_step_hafnia_less_silica_eV": -0.958, "slab_gap_eV": 4.309, "highest_filled_state_shares": {"O": 0.96, "Si": 0.0, "Hf": 0.04, "P": 0.0, "Yb": 0.01}, "lowest_empty_state_shares": {"O": 0.14, "Si": 0.0, "Hf": 0.86, "P": 0.0, "Yb": 0.0}, "threshold_shift_V": -0.313, "largest_force_left_eV_per_angstrom": 0.111, "dopants": {"P": {"effective_coordination_number": 3.89, "oxygen_bond_angstrom": 1.541, "share_of_its_oxygens_on_Si": 0.0, "share_of_its_oxygens_on_Hf": 0.62}, "Yb": {"effective_coordination_number": 4.56, "oxygen_bond_angstrom": 2.173, "share_of_its_oxygens_on_Si": 0.43, "share_of_its_oxygens_on_Hf": 0.29}}, "Si_O_Si_bridges": 45, "oxygens_on_one_Si": 6, "O_O_bonds": 0}, "structure_from_the_learned_potentials": {"cell_angstrom": [10.5, 10.5, 28.0], "elements": "O O Si Si O O O O O Si O O O Si Si Si O O Si O Si O O Si O Si O Si O O O O O O O Si Si O Si O Si Si Si O O O Si Si O Si O O O O Si O O Si O O O O O O Si O O O O O Si O Hf O O O O Hf Hf Hf O O O O O Hf O Hf O Hf O O O O Hf Hf O O Hf O O O Hf Hf Hf O O O O Hf O O Hf O O Hf Hf O O O O O O O O Hf O Hf O O O O Hf O O O Hf Hf O Hf O O Hf O P O O O O O O Yb P Yb O O", "tags": "010111000101001111101011001110110110000000100001010000011011101101010011221212221111212121112222121211121222112221121122122111121112122122211212111111111111", "positions_angstrom": [[4.548, 9.423, 6.321], [9.821, 3.469, 9.395], [1.286, 8.733, 8.93], [0.596, 2.517, 9.806], [2.929, 9.536, 12.77], [2.901, 4.306, 12.331], [8.358, 1.677, 8.491], [8.595, 7.397, 7.784], [8.01, 4.345, 7.596], [3.933, 6.565, 10.248], [7.079, 8.586, 5.831], [0.432, 1.571, 11.067], [4.397, 6.359, 8.708], [4.321, 5.8, 7.211], [6.595, 7.777, 13.832], [3.159, 9.434, 11.109], [8.908, 8.479, 10.289], [8.093, 4.624, 12.235], [9.295, 5.495, 11.608], [0.946, 1.65, 8.473], [9.356, 7.273, 9.234], [2.76, 8.645, 8.242], [5.952, 1.246, 9.721], [4.445, 4.139, 11.806], [8.089, 6.135, 5.605], [7.242, 4.876, 6.252], [9.791, 9.34, 12.753], [4.378, 1.659, 9.793], [4.055, 8.128, 10.742], [6.336, 0.711, 5.349], [7.306, 8.507, 12.531], [2.396, 6.113, 10.544], [6.229, 2.314, 7.388], [6.322, 6.222, 13.478], [1.018, 5.426, 17.098], [0.662, 1.818, 6.862], [0.393, 9.435, 6.255], [3.767, 2.085, 8.323], [6.037, 2.273, 5.791], [2.039, 2.406, 6.286], [8.977, 3.139, 8.06], [6.831, 1.205, 8.389], [3.651, 9.032, 14.316], [0.237, 0.528, 5.956], [6.647, 10.227, 7.768], [4.456, 2.57, 5.65], [3.451, 2.866, 6.906], [8.798, 8.367, 11.917], [1.895, 8.942, 5.813], [1.796, 4.744, 11.208], [9.952, 2.892, 6.777], [6.951, 3.549, 5.279], [3.434, 4.455, 7.188], [9.718, 8.455, 5.662], [8.378, 7.651, 6.197], [4.366, 2.928, 10.753], [1.775, 3.608, 10.057], [3.227, 8.516, 6.668], [2.931, 7.746, 14.978], [0.292, 4.886, 11.791], [3.678, 0.362, 10.523], [3.613, 6.975, 6.341], [5.594, 3.822, 12.873], [4.867, 5.552, 11.093], [6.135, 9.835, 6.271], [8.979, 5.921, 10.054], [0.512, 7.299, 9.107], [9.338, 6.91, 12.434], [0.296, 9.447, 7.868], [5.799, 5.492, 6.645], [6.884, 4.695, 13.362], [1.637, 9.301, 10.442], [1.506, 0.23, 21.191], [5.341, 8.985, 20.712], [1.179, 7.196, 18.946], [0.137, 0.234, 22.664], [3.628, 5.577, 17.325], [9.343, 1.98, 22.291], [1.505, 7.231, 21.19], [9.343, 8.979, 22.294], [6.568, 5.446, 17.061], [9.342, 1.758, 16.378], [4.044, 0.273, 18.527], [1.367, 9.022, 17.017], [5.386, 7.234, 22.67], [7.674, 7.295, 17.353], [8.198, 0.23, 22.72], [5.262, 5.319, 18.587], [2.618, 1.98, 20.907], [10.176, 5.586, 18.662], [6.544, 0.33, 19.048], [5.213, 8.627, 14.042], [0.138, 7.233, 22.664], [8.197, 3.731, 22.718], [4.09, 8.979, 22.295], [6.754, 7.231, 21.196], [3.867, 2.163, 16.925], [0.09, 5.486, 20.707], [2.606, 0.356, 17.111], [7.866, 1.981, 20.908], [6.277, 7.222, 18.998], [1.283, 0.204, 19.017], [8.069, 3.975, 16.573], [1.505, 3.731, 21.19], [5.251, 9.138, 18.652], [8.197, 7.23, 22.721], [5.386, 0.232, 22.669], [7.866, 5.482, 20.907], [0.265, 10.479, 15.027], [5.278, 2.075, 18.495], [7.868, 8.98, 20.908], [5.386, 3.732, 22.67], [4.09, 5.48, 22.296], [6.488, 3.751, 19.1], [1.29, 3.711, 19.048], [4.09, 1.979, 22.297], [7.789, 0.293, 17.249], [3.819, 8.172, 17.793], [0.091, 8.985, 20.708], [5.34, 5.485, 20.713], [9.182, 8.788, 16.957], [0.137, 3.732, 22.662], [2.945, 3.731, 22.718], [6.852, 2.097, 17.105], [0.466, 6.512, 15.02], [10.485, 2.008, 18.554], [9.294, 3.657, 18.339], [6.755, 0.23, 21.196], [4.017, 3.68, 18.891], [9.06, 7.307, 18.961], [1.971, 4.344, 15.275], [2.946, 0.23, 22.719], [2.426, 7.227, 16.849], [0.09, 1.985, 20.705], [2.619, 8.981, 20.904], [1.373, 1.978, 17.094], [9.342, 5.48, 22.292], [6.754, 3.731, 21.196], [5.339, 1.986, 20.712], [2.623, 3.718, 17.388], [9.264, 0.314, 18.605], [2.944, 7.23, 22.717], [10.495, 8.976, 18.563], [2.618, 5.481, 20.906], [0.651, 5.062, 15.536], [3.384, 10.28, 15.312], [7.368, 4.072, 14.745], [9.716, 1.752, 13.771], [7.67, 7.712, 15.078], [8.288, 0.027, 15.128], [6.576, 9.126, 17.144], [0.614, 0.453, 12.73], [9.532, 0.958, 15.045], [9.753, 8.396, 14.931], [9.948, 4.164, 15.428], [8.976, 5.81, 16.992]]}, "structure_after_r2SCAN": {"cell_angstrom": [10.5, 10.5, 28.0], "elements": "O O Si Si O O O O O Si O O O Si Si Si O O Si O Si O O Si O Si O Si O O O O O O O Si Si O Si O Si Si Si O O O Si Si O Si O O O O Si O O Si O O O O O O Si O O O O O Si O Hf O O O O Hf Hf Hf O O O O O Hf O Hf O Hf O O O O Hf Hf O O Hf O O O Hf Hf Hf O O O O Hf O O Hf O O Hf Hf O O O O O O O O Hf O Hf O O O O Hf O O O Hf Hf O Hf O O Hf O P O O O O O O Yb P Yb O O", "tags": "010111000101001111101011001110110110000000100001010000011011101101010011221212221111212121112222121211121222112221121122122111121112122122211212111111111111", "positions_angstrom": [[4.548, 9.423, 6.321], [9.82, 3.49, 9.384], [1.286, 8.733, 8.93], [0.67, 2.636, 9.746], [2.933, 9.669, 12.673], [2.88, 4.375, 12.247], [8.358, 1.677, 8.491], [8.595, 7.397, 7.784], [8.01, 4.345, 7.596], [3.958, 6.65, 10.233], [7.079, 8.586, 5.831], [0.655, 1.739, 11.042], [4.397, 6.359, 8.708], [4.321, 5.8, 7.211], [6.617, 7.966, 13.659], [3.181, 9.504, 11.032], [8.932, 8.578, 10.163], [8.084, 4.739, 12.195], [9.284, 5.612, 11.584], [0.946, 1.65, 8.473], [9.361, 7.303, 9.205], [2.76, 8.645, 8.242], [5.97, 1.282, 9.728], [4.436, 4.218, 11.773], [8.089, 6.135, 5.605], [7.242, 4.876, 6.252], [9.82, 9.505, 12.578], [4.404, 1.715, 9.785], [4.108, 8.222, 10.684], [6.336, 0.711, 5.349], [7.295, 8.692, 12.342], [2.411, 6.276, 10.563], [6.229, 2.314, 7.388], [6.338, 6.4, 13.361], [1.069, 5.806, 16.794], [0.662, 1.818, 6.862], [0.393, 9.435, 6.255], [3.767, 2.085, 8.323], [6.037, 2.273, 5.791], [2.039, 2.406, 6.286], [8.977, 3.139, 8.06], [6.831, 1.205, 8.389], [3.693, 9.236, 14.179], [0.237, 0.528, 5.956], [6.647, 10.227, 7.768], [4.456, 2.57, 5.65], [3.451, 2.866, 6.906], [8.802, 8.524, 11.78], [1.895, 8.942, 5.813], [1.787, 4.883, 11.144], [9.952, 2.892, 6.777], [6.951, 3.549, 5.279], [3.434, 4.455, 7.188], [9.718, 8.455, 5.662], [8.378, 7.651, 6.197], [4.384, 2.991, 10.733], [1.774, 3.821, 9.911], [3.227, 8.516, 6.668], [2.94, 7.989, 14.855], [0.293, 5.028, 11.745], [3.674, 0.425, 10.457], [3.613, 6.975, 6.341], [5.573, 3.944, 12.861], [4.873, 5.629, 11.076], [6.135, 9.835, 6.271], [8.95, 5.976, 10.024], [0.512, 7.299, 9.107], [9.304, 7.069, 12.339], [0.296, 9.447, 7.868], [5.799, 5.492, 6.645], [6.862, 4.853, 13.29], [1.645, 9.344, 10.415], [1.616, 0.605, 20.857], [5.451, 9.359, 20.378], [1.287, 7.528, 18.65], [0.247, 0.609, 22.33], [3.686, 5.861, 16.997], [9.453, 2.354, 21.957], [1.615, 7.605, 20.856], [9.453, 9.353, 21.96], [6.591, 5.884, 16.765], [9.467, 1.978, 16.158], [4.153, 0.583, 18.179], [1.501, 9.364, 16.815], [5.496, 7.608, 22.336], [7.755, 7.66, 17.102], [8.308, 0.604, 22.385], [5.301, 5.713, 18.272], [2.728, 2.355, 20.573], [10.262, 5.936, 18.371], [6.641, 0.677, 18.745], [5.236, 8.802, 13.881], [0.248, 7.608, 22.33], [8.307, 4.105, 22.384], [4.2, 9.354, 21.961], [6.864, 7.605, 20.862], [3.949, 2.49, 16.63], [0.2, 5.861, 20.372], [2.666, 0.713, 16.847], [7.976, 2.355, 20.573], [6.433, 7.593, 18.727], [1.392, 0.602, 18.705], [8.033, 4.34, 16.483], [1.615, 4.105, 20.856], [5.348, 9.476, 18.354], [8.307, 7.604, 22.386], [5.496, 0.607, 22.334], [7.976, 5.856, 20.572], [0.293, 10.675, 14.82], [5.363, 2.418, 18.174], [7.978, 9.354, 20.574], [5.496, 4.107, 22.336], [4.2, 5.854, 21.962], [6.608, 4.158, 18.71], [1.402, 4.061, 18.717], [4.2, 2.354, 21.962], [7.881, 0.612, 16.975], [3.95, 8.307, 17.736], [0.201, 9.359, 20.373], [5.45, 5.86, 20.378], [9.255, 9.149, 16.677], [0.247, 4.106, 22.328], [3.055, 4.106, 22.384], [6.938, 2.406, 16.84], [0.431, 6.731, 14.652], [10.578, 2.347, 18.234], [9.395, 3.996, 18.103], [6.865, 0.604, 20.862], [4.136, 4.025, 18.56], [9.201, 7.69, 18.677], [1.96, 4.605, 15.008], [3.056, 0.605, 22.384], [2.49, 7.527, 16.744], [0.2, 2.36, 20.371], [2.729, 9.355, 20.57], [1.453, 2.326, 16.774], [9.452, 5.855, 21.958], [6.864, 4.105, 20.862], [5.449, 2.36, 20.378], [2.71, 4.036, 17.062], [9.361, 0.643, 18.348], [3.054, 7.605, 22.383], [10.562, 9.35, 18.272], [2.728, 5.855, 20.571], [0.654, 5.342, 15.268], [3.475, 10.535, 15.113], [7.359, 4.268, 14.676], [9.88, 1.989, 13.544], [7.727, 7.977, 14.868], [8.31, 0.371, 14.854], [6.651, 9.468, 16.844], [0.764, 0.543, 12.625], [9.6, 1.218, 14.803], [9.804, 8.602, 14.68], [9.954, 4.443, 15.285], [9.013, 6.148, 16.778]]}, "run_times": ["melt and quench of 2 cells with the learned potential PET-MAD, 64 runs (156 atoms): 1,892 to 5,159 s each on 4 vCPUs (AMD EPYC, Intel Xeon).", "r²SCAN relaxation in VASP, 128 runs (156 atoms): 728 to 9,802 s each on 16 vCPUs (AMD EPYC, Intel Xeon).", "HSE06 single point in VASP, 4 runs (156 atoms): 1,035 to 1,265 s each on 16 vCPUs (AMD EPYC, Intel Xeon)."]}